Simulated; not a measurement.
{"formula": "Mg5Pd2In5", "space_group": "C2/m", "property": "Bader charges", "method": {"name": "r²SCAN, with Bader's analysis of the density", "program": "our DFT code", "known_error": "In our tests on over 100 crystals, our DFT code's and VASP's mean charges of an element differed by 0.01 e in the median, and by about 0.3 e at most, in perchlorates, where our DFT code's match a calculation with all the electrons."}, "notes": ["Sites are numbered by element in the order of the structure's list, and are given only where an element's atoms differ by 0.05 e or more.", "A Bader charge is not an oxidation state: in a salt it's usually smaller, and in an alloy it also counts how the atoms share the space.", "Our own script averages the atoms' charges, and gives any maximum of the density on a bond between two like atoms of a non-metal or metalloid to those atoms.", "Electrons between the atoms, as in an electride, count as an atom's unless the density has a maximum there."], "values": {"mean_charges_e": {"Mg": 1.47, "Pd": -1.83, "In": -0.74}, "charges_of_unlike_sites_e": {"Mg1": 1.55, "Mg2": 1.51, "Mg3": 1.39, "In1": -0.71, "In2": -0.44, "In3": -1.04}, "mean_basin_volumes_Å3": {"Mg": 8.0, "Pd": 29.1, "In": 32.4}}, "structure": {"cell": {"a": 14.16, "b": 4.36, "c": 10.514, "beta": 126.74}, "sites": [["Mg", "2a", 0, 0, 0], ["Mg", "4i", 0.1457, 0, 0.8743], ["Mg", "4i", 0.1628, 0, 0.5024], ["Pd", "4i", 0.3667, 0, 0.9519], ["In", "2d", 0, 0.5, 0.5], ["In", "4i", 0.2539, 0, 0.2376], ["In", "4i", 0.4343, 0, 0.7432]], "relaxed_in": "r²SCAN", "starting_structure": "a calculated one from the Alexandria database"}, "ground_state": {"method": "r²SCAN", "program": "our DFT code", "energy_above_hull_meV_per_atom": 58, "magnetic_order": "none"}, "run_times": {"this_property": ["Our DFT code, r²SCAN single point with Bader charges (12 atoms, 400 k-points): 17 s on 16 vCPUs (AMD EPYC)."]}}